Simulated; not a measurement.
{"formula": "BaIr3Ge2", "space_group": "P6/mmm", "property": "Mössbauer parameters", "of": {"nucleus": "193Ir"}, "method": {"name": "r²SCAN", "program": "dft", "known_error": "These runs use's own PAW data, which differ from the ground state's."}, "notes": ["Spin–orbit coupling is left out, which can move the gradients at and beside Ir. In our tests it moved some heavy elements' by next to nothing, and Bi's in Bi₂Se₃ by over half."], "values": {"sites": {"Ir": {"isomer_shift_mm_per_s": -0.66, "quadrupole_splitting_mm_per_s": 0.91, "Vzz_1e21_V_per_m2": 5.82, "asymmetry": 0.32, "Vzz_axis": "along c"}}}, "structure": {"cell": {"a": 5.829, "c": 3.75}, "sites": [["Ba", "1a", 0, 0, 0], ["Ir", "3g", 0.5, 0, 0.5], ["Ge", "2c", "1/3", "2/3", 0]], "relaxed_in": "r²SCAN", "starting_structure": "a calculated one from the Alexandria database"}, "ground_state": {"method": "r²SCAN", "program": "dft", "energy_above_hull_meV_per_atom": 90, "magnetic_order": "none"}, "notes_on_the_results": {"notes": ["The parameters are for atoms at rest. Velocities are for the γ ray of 73 keV. The splitting has the sign of eQVzz, for the ground level's tabulated quadrupole moment Q of +751 mb (Stone, IAEA, INDC(NDS)-0833, 2021).", "At Ir, a coarser mesh of k-points changes the quadrupole splitting by 0.08 mm/s.", "By Löwdin's projections in the DFT code, Ir's d orbitals hold 8.14 electrons, and dxy + dx²−y² − (dxz + dyz)/2 − dz² is +0.02, with z along the axis of Vzz. These counts move charge from anions to cations, so they compare only between sites with like neighbours, and to about 0.03 electron. A positive imbalance makes Vzz more positive, but uneven p orbitals, which aren't counted, often outweigh it.", "The isomer shift is against Ir metal, from the density at the nucleus by a straight line that is fitted to the measured shifts of 7 sites. So few sites make the known error itself unsure, and five of them are complex ions, which we calculated in salts of our own choice."]}, "run_times": {"this_property": ["r²SCAN single point with electric field gradients (6 atoms, 4,312 k-points): 43 s on 4 vCPUs (Intel Xeon).", "r²SCAN single point with electric field gradients on a coarser k-mesh as a check (6 atoms, 2,057 k-points): 17 s on 4 vCPUs (Intel Xeon).", "r²SCAN single point (6 atoms, 1,053 k-points): 22 s on 4 vCPUs (Intel Xeon).", "Together these used 5.5 vCPU-minutes."]}}